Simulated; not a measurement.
{"formula": "CuGa2O(SeO3)3", "space_group": "Pmna", "property": "vacancy", "of": {"defect": "Cu vacancy", "charge": 0}, "method": {"name": "r²SCAN supercell, relaxed in a fixed cell", "program": "dft", "known_error": "In 25 pure metals the vacancy's energy was 0.3 eV from the measured one on average and up to 1.1 eV off, and five vacancies other than O's in compounds with a gap were 0.2 to 1.1 eV too low; no alloy or metallic compound was checked, and of magnetic compounds only two oxides, whose O vacancies were 0.3 and 0.9 eV too high."}, "notes": ["It is in an antiferromagnetic supercell of 128 atoms that repeats every 11.8 Å.", "In the compound the chemical potential of Cu is at most its element's, and wherever it is lower, the vacancy costs less by as much.", "Only the neutral defect was calculated, though in a crystal with a gap a charged one may cost less.", "The remaining notes are on the crystal's structure and ground state.", "r²SCAN binds monovalent Cu in oxides too weakly against divalent Cu and the metal, by about 0.1 eV for each Cu atom in our test against measurement. So it makes Cu₂O unstable against CuO and Cu, though the real one is stable.", "r²SCAN can choose the wrong magnetic order, or give one to a crystal that really has none."], "caution": "Some of these results are doubtful; see the notes after them.", "values": {"formation_energy_with_its_atom_put_in_its_element_eV": 2.79, "the_same_with_no_atom_moved_eV": 3.79, "element_as": "fcc Cu (space group Fm-3m)", "change_of_net_moment_muB": null}, "structure": {"cell": {"a": 6.625, "b": 9.745, "c": 13.103}, "sites": [["Cu", "4g", 0.25, 0.1641, 0.25], ["Ga", "4g", 0.25, 0.7203, 0.25], ["Ga", "4h", 0, 0.5079, 0.1236], ["Se", "4h", 0, 0.0518, 0.6202], ["Se", "4h", 0, 0.1952, 0.0318], ["Se", "4h", 0, 0.4253, 0.3662], ["O", "4h", 0, 0.0505, 0.2717], ["O", "4h", 0, 0.3319, 0.7974], ["O", "4h", 0, 0.3716, 0.2403], ["O", "4h", 0, 0.3758, 0.0159], ["O", "8i", 0.1976, 0.4618, 0.6324], ["O", "8i", 0.201, 0.1551, 0.6418], ["O", "8i", 0.2068, 0.1768, 0.1066]], "relaxed_in": "r²SCAN", "starting_structure": "a calculated one from the Materials Project"}, "ground_state": {"method": "r²SCAN", "program": "dft", "energy_above_hull_meV_per_atom": 11, "magnetic_order": "antiferromagnetic", "kind_of_order_is_decided_in_this_method": false}, "notes_on_the_results": {"notes": ["Relaxing moves the nearest atoms: 4 O by 0.16 Å outwards on average.", "It has a net moment of 0.46 μB. This cell's electrons don't divide between the spins in whole numbers, as a lone defect's would, so its moment is unsure. The crystal's gap in r²SCAN is 0.85 eV, and the vacancy leaves 2.0 empty states in it, about 0.6 eV above the valence band, and 2.0 holes in the valence band or near it. Further empty levels lie down to about 0.2 eV under the conduction band. Electrons or holes crowd the band of so small a cell, and an estimate of that, 0.38 eV, has been taken off the energy. Even so, the vacancy's energy can lie 0.5 eV from a lone one's.", "Many real oxides, nitrides and halides trap a hole on one or two anions beside a cation's vacancy, and a functional without exact exchange tends to spread it. So such a vacancy's empty levels may lie much deeper in the gap, and nothing here shows that it is a shallow acceptor.", "A learned potential (PET-OMat) finds the crystal itself ready to distort, which may be its own error, so DFT started from the undistorted crystal. There was no general search for other minima, and one may be lower. Four further starting structures for DFT had a new bond between two of the vacancy's anions. Those gave no clearly lower form. Also relaxed: the same site from a starting structure with bonded anions, 1.18 eV higher (its largest move is O's 1.01 Å and its shortest new contact is O–O at 1.44 Å); the same site from a starting structure with bonded anions, 1.23 eV higher (its largest move is O's 1.07 Å and its shortest new contact is O–O at 1.44 Å).", "The remaining notes are on the crystal's structure and ground state.", "The magnetic order is undecided, since the lowest states are too close to rank with confidence.", "Without a U, the gap in r²SCAN of a compound with moments on an open d shell can be several times too narrow."]}, "run_times": {"this_property": ["The learned potential PET-OMat, relaxations of a supercell with a vacancy (127 atoms, 1 defect position): 3.6 min on 16 vCPUs (AMD EPYC).", "r²SCAN relaxation in a fixed cell, 6 runs (8 k-points, spin-polarised): from 3.4 min (128 atoms, 8 steps) to 7.5 min (127 atoms, 11 steps) on 16 vCPUs (AMD EPYC), summing to 31 min.", "r²SCAN single point, 8 runs (spin-polarised): from 39 s (64 atoms, 16 k-points) to 6.9 min (127 atoms, 36 k-points) on 16 vCPUs (AMD EPYC), summing to 22 min.", "Together these used 15 vCPU-hours.", "Its runs, timed or not, include those on the perfect crystal, but not any shared ones behind its element's energy."]}}